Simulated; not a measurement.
{"formula": "YS2", "space_group": "P2_1/c", "property": "elastic stiffness", "method": {"name": "r²SCAN, from the stresses under strains of about 1% with the atoms relaxed, at 0 K", "program": "dft", "known_error": "In our tests of r²SCAN on semiconductors and insulators without moments, the bulk modulus was typically 6% from the measured one (167 crystals), and the shear modulus 4%, mostly too high (57)."}, "notes": ["The constants are the independent ones, in Voigt's notation, with x along a and y in the plane of a and b.", "The first three moduli are a polycrystal's, as Hill's means of Reuss's and Voigt's bounds, and they give the sound speeds and the Debye temperature. The hydrostatic bulk modulus is a single crystal's, in the limit of zero pressure. The minimum conductivity is Cahill's estimate of what vibrations alone would carry in the same solid fully disordered, at high temperature, and isn't the crystal's.", "An elastically stable crystal can still have unstable vibrations."], "caution": "The crystal's structure or ground state is in some doubt; see the notes after the results.", "structure": {"cell": {"a": 7.896, "b": 3.908, "c": 7.86, "beta": 90.22}, "sites": [["Y", "4e", 0.2245, 0.2118, 0.371], ["S", "4e", 0.1312, 0.7377, 0.1259], ["S", "4e", 0.4964, 0.6602, 0.3894]], "relaxed_in": "r²SCAN", "starting_structure": "a calculated one from the Alexandria database"}, "values": {"bulk_modulus_GPa": 84.9, "shear_modulus_GPa": 47.6, "young_modulus_GPa": 120, "poisson_ratio": 0.26, "elastically_stable": true, "elastic_constants_GPa": {"C11": 177, "C12": 57.9, "C13": 44.6, "C22": 140, "C23": 53.7, "C33": 140, "C44": 62.9, "C55": 37.9, "C66": 42.3, "C15": 0.0, "C25": 3.6, "C35": 8.0, "C46": 2.0}, "density_g_per_cm3": 4.19, "hydrostatic_bulk_modulus_GPa": 84.2, "bulk_modulus_bounds_GPa": [84.2, 85.5], "shear_modulus_bounds_GPa": [46.5, 48.7], "universal_anisotropy_index": 0.26, "bulk_over_shear_modulus": 1.78, "young_moduli_along_x_y_z_GPa": [149, 109, 115], "linear_compressibilities_along_x_y_z_per_TPa": [3.13, 4.12, 4.63], "longitudinal_sound_speed_km_per_s": 5.95, "transverse_sound_speed_km_per_s": 3.37, "mean_sound_speed_km_per_s": 3.75, "debye_temperature_K": 410, "minimum_lattice_thermal_conductivity_W_per_m_K": 0.95}, "measured": ["Measured on YS2 (phase not stated): density 4.35 g/cm³ (x-ray)."], "ground_state": {"method": "r²SCAN", "program": "dft", "energy_above_hull_meV_per_atom": 17, "magnetic_order": "none"}, "notes_on_the_results": {"notes": ["The remaining notes are on the crystal's structure and ground state.", "Another structure of this formula, one from OQMD in space group C2/m, lies 14 meV per atom below the crystal.", "At its size, the gap in r²SCAN is typically 20 to 40% too narrow, by our tests, and can be under half the real one."]}, "run_times": {"this_property": ["r²SCAN relaxation in a fixed cell for the elastic constants, 8 runs (12 atoms, 216 k-points): from 16 s (4 steps) to 27 s (5 steps) on 16 vCPUs (AMD EPYC), summing to 2.9 min."]}}